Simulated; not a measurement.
{"formula": "LaNiF5", "space_group": "C2/c", "property": "relaxed structure and formation energy", "method": {"name": "r²SCAN+U (U = 2.4 eV on Ni)", "program": "dft", "known_error": "On oxides and halides with a U in our tests, it missed measured formation enthalpies by 0.03 eV per atom and volumes by 1% on average. Its competing phases and elements may have used any of our builds. Put on one zero, their energies agreed within 0.13 meV per atom in nine of ten, but about one magnetic run in fifty ended in another state."}, "notes": ["A learned potential took the relaxation's first steps, and DFT finished it. No distortion of lower symmetry was looked for, except any that an order of spins or orbitals brings, so the crystal may be unstable against one.", "The hull is built from a list of measured and predicted phases of these elements, in the same method. Most of those were relaxed by a learned potential and then loosely by DFT, which in a few left the potential's cell as it was.", "The energies of the metals with a U, and of O₂, F₂ and Cl₂, each have a shift that is fitted to measured formation enthalpies.", "In our tests on fluorides of Cr and Co, the method favoured the metal's higher valence by about 0.2 eV per metal atom, which bears on the energy above the hull.", "A label such as F1 counts that element's sites, in the structure's order.", "The formation energy is relative to double hcp La, Ni's fitted energy and F₂'s fitted energy.", "Our list of phases has no other structure of this formula, so none was compared.", "In our tests on five chlorides and bromides, the gap in r²SCAN with a U was up to 1.5 eV too narrow. We have tested no fluoride, whose gap may be several eV too narrow.", "r²SCAN+U can choose the wrong magnetic order, or give one to a crystal that really has none."], "structure": {"cell": {"a": 9.32, "b": 6.682, "c": 7.938, "beta": 115.23}, "sites": [["La", "4e", 0, 0.442, 0.25], ["Ni", "4a", 0, 0, 0], ["F", "4e", 0, 0.0798, 0.25], ["F", "8f", 0.0108, 0.3007, 0.9694], ["F", "8f", 0.2315, 0.022, 0.6181]], "relaxed_in": "r²SCAN+U (U = 2.4 eV on Ni)", "before_relaxation": {"source": "a calculated one from the Alexandria database", "space_group": "C2/c", "cell": {"a": 9.344, "b": 6.752, "c": 7.97, "beta": 115.05}, "sites": [["La", "4e", 0, 0.4436, 0.25], ["Ni", "4a", 0, 0, 0], ["F", "4e", 0, 0.0837, 0.25], ["F", "8f", 0.0094, 0.3015, 0.9685], ["F", "8f", 0.2331, 0.0203, 0.6183]]}}, "values": {"formation_energy_eV_per_atom": -3.467, "energy_above_hull_meV_per_atom": 108, "band_gap_eV": 5.27, "gap_is_direct": false, "least_direct_gap_eV": 5.29, "density_g_per_cm3": 4.35, "volume_Å3_per_atom": 15.97, "magnetic_order": "antiferromagnetic", "kind_of_order_is_decided_in_this_method": true, "net_moment_μB_per_formula_unit": 0.0, "dimensions_of_bonding": 3, "is_polar": false, "nearest_neighbours_Å": {"Ni–F": 1.96, "La–F": 2.28}, "neighbours": {"La": "7 F (2 at 2.28, 3 at 2.42 and 2 at 2.46 Å) [distorted LaF₇ pentagonal bipyramid]", "Ni": "6 F (2 at 1.96, 2 at 2.03 and 2 at 2.05 Å) [NiF₆ octahedron, angles 83 to 97°]", "F1": "2 Ni at 2.05 Å (150° apart) and 1 La at 2.42 Å", "F2": "1 Ni at 2.03 Å and 2 La at 2.42 and 2.46 Å", "F3": "1 Ni at 1.96 Å and 1 La at 2.28 Å"}, "shortest_distances_of_other_pairs_Å": {"La–Ni": 3.56, "Ni–Ni": 3.97}, "lowest_mixture_of_other_formulas": [{"formula": "LaF3", "space_group": "P-3c1", "share_of_atoms": 0.571, "formation_energy_eV_per_atom": -4.524, "structure_is_from": "the Materials Project"}, {"formula": "NiF2", "space_group": "P4_2/mnm", "share_of_atoms": 0.429, "formation_energy_eV_per_atom": -2.309, "structure_is_from": "the Materials Project"}], "energy_above_that_mixture_meV_per_atom": 108}, "notes_on_the_results": {"notes": ["Through its 7 F, La shares edges with 2 La and 2 Ni, and corners with 4 Ni. Through its 6 F, Ni shares edges with 2 La, and corners with 4 La and 2 Ni (Ni–F–Ni 150°).", "Occupations of the d shells' natural orbitals, out of 1 for each spin, with U = 2.4 eV on Ni: Ni, majority 1.00 × 4, 0.99 and minority 1.00 × 3, 0.11, 0.09.", "The band gap is indirect, from the zone-boundary point k = (0.5, 0.5, 0) to the zone-boundary point k = (1, 0, −0.5). The least direct gap lies at the zone-boundary point k = (1, 0, −0.5). Here k is in the reciprocal axes of the conventional cell."]}, "run_times": {"relaxation_and_ground_state": ["The learned potential PET-OMat, first guess at the structure, which DFT may not use (14 atoms): 9 s on 4 vCPUs (AMD EPYC).", "r²SCAN+U single point, 7 runs (14 atoms): from 8 s (48 k-points, light settings) to 19 s (60 k-points, spin-polarised, light settings) on 4 vCPUs (AMD EPYC), summing to 1.8 min.", "r²SCAN+U single point, 9 runs (spin-polarised): from 7 s (28 atoms, 24 k-points, light settings) to 21 s (14 atoms, 196 k-points) on 16 vCPUs, summing to 1.9 min.", "r²SCAN+U relaxation (14 atoms, 48 k-points, spin-polarised, 6 steps): 12 s on 16 vCPUs (AMD EPYC).", "r²SCAN+U single point with band energies, 2 runs (14 atoms, 196 k-points, spin-polarised): 28 s (bands at 91 k-points) and 32 s (bands at 182 k-points) on 16 vCPUs (AMD EPYC).", "Together these used 57 vCPU-minutes."]}}